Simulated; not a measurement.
{"fragment": "CH2C(CH2)CO", "formula": "C4H4O", "face": "Ru(10-11)", "about": "Part of a network of reactions for the thermal atomic layer deposition of Ru on itself. The slab was cut from the crystal at rev-vdW-DF2's lattice (a = 2.711, c = 4.276 Å), and is 6.5 Å thick, with its lowest 50% of atoms held. In rev-vdW-DF2 its surface energy is 10% above that of the lowest face that was tried, (0001). In rev-vdW-DF2's tests of this slab with Cl, CO and an adatom, a finer k-mesh than the energies' moved an energy of adsorption by up to 0.02 eV (1.0%), a wider cell (where the site was the same) by 0.008 eV (0.4%), and more held layers by 0.09 eV (4.8%), where the percentages are of those energies' mean size.", "method": "Plane-wave PAW DFT. rev-vdW-DF2 made the structures and vibrations, from starts that learned potentials proposed, and r²SCAN+rVV10, optB88-vdW and RPBE are single points on those structures. optB88-vdW is close kin to rev-vdW-DF2, so their agreement shows little, and RPBE has no dispersion, so it binds large fragments too weakly. A star marks what is adsorbed. Each fragment is alone in its cell on a clean face, where a film that grows is crowded and rough. Energies are electronic, with no zero-point energy unless they say so. The slab is Ru56, with its lowest 28 atoms held, in a cell of 0.93 nm² by 22.5 Å, with a dipole correction. Its k-mesh is 2×2 shifted for structures and 3×3 for energies, which are extrapolated from a Gaussian smearing of 0.2 eV. Each energy had a search for lower electronic states. rev-vdW-DF2's also tested for a magnet, and the other methods have spin only where it found one. Free molecules and solids were relaxed in rev-vdW-DF2 too, in cells and meshes of their own, and each method has one cutoff for them and the slab. Atoms count as bonded within 1.22 times the sum of their covalent radii plus 0.1 Å, and hollows of different stacking aren't told apart. Wavenumbers are with the slab held still, so by the reduced mass the stretch of a bond to one of its atoms is too low, by up to about half where that atom is much the lighter.", "search": "The learned potential PET-MAD relaxed 112 starts, which were made by docking it at random sites. It then tried 96 changes to the lowest. Another learned potential relaxed 144 more starts. DFT relaxed 5 of the proposed structures.", "known_errors": ["Against 9 binding energies of H, O and small molecules on Ru, Rh and Ir, derived from measurements, the mean absolute error was 0.33 eV (29% of the mean size) in rev-vdW-DF2, 0.49 (43%) in r²SCAN+rVV10, 0.33 (29%) in optB88-vdW and 0.29 (25%) in RPBE. In rev-vdW-DF2, all of them were too strong. RPBE's error is mostly that of NH₃ and two alkanes, which it binds too weakly or not at all. In rev-vdW-DF2, 7 differences between them of over 0.2 eV (0.61 on average) were 25% off, and 100% had the right sign. So rev-vdW-DF2 missed our pass mark (0.2 eV and 25%, with differences under 50% off and 85% right in sign). Trends between faces are barely tested. No measured case had a halogen, a precursor or a large ligand, or was on Mo or a compound.", "A random 75 early fragments were searched again, about three times as hard and from another seed. In rev-vdW-DF2 that found a state over 0.1 eV lower (3% of a mean formation energy) in 6 of them, by at most 0.8 eV. The larger ones among them had had about 50 to 65 starts on PET-MAD, where later ones have 112."], "first_starts_that_became_something_else_on_PET-MAD": {"CH2C(CH)CO* + H*": 4, "CH2CCH* + CO* + H*": 1, "cyclo[C(CH2)C(O)CH2]*": 1, "CH2CCH2CO*": 1}, "formation_energy_eV": {"reaction": "4 CH4(g) + H2O(g) → CH2C(CH2)CO* + 7 H2(g)", "rev-vdW-DF2": 2.98, "r²SCAN+rVV10": 3.29, "optB88-vdW": 3.07, "RPBE": 5.04, "range": "2.06 eV, 57% of their mean size (0.31 eV without RPBE)", "signs": "agree"}, "in_rev-vdW-DF2": {"bonded": "C to 1 Ru (×2); C to 2 Ru (×2); O to 2 Ru", "bonds_to_the_slab_Å": {"C1–Ru(s)": [2.19], "C4–Ru(s)": [2.15], "C5–Ru(s)": [2.37, 2.46], "C8–Ru(s)": [2.1, 2.16], "O9–Ru(s)": [2.1, 2.2]}, "own_bonds_Å": {"C1–H2": 1.1, "C1–H3": 1.09, "C1–C4": 1.48, "C4–C5": 1.46, "C5–H6": 1.11, "C5–H7": 1.1, "C4–C8": 1.47, "C8–O9": 1.37}, "bader_charge_e": -1.06, "bader_charges_e": {"C1": -0.17, "H2": 0.03, "H3": 0.04, "C4": -0.08, "C5": -0.24, "H6": 0.03, "H7": 0.06, "C8": 0.28, "O9": -1.01}, "work_function_eV": {"clean": 5.2, "with_it": 4.81}, "d_band_centre_of_the_bonded_atoms_when_clean_eV": -1.38, "largest_move_of_a_slab_atom_Å": 0.16, "wavenumbers_cm-1": "149 182 221 266 310 383 404 446 478 567 592 603 640 831 895 920 971 994 1047 1217 1249 1341 1394 2821 2931 2964 3053", "poses_and_their_eV_above_it_on_the_structures_mesh": [["C to 1 Ru (×2); C to 2 Ru (×2); O to 2 Ru", 0.0], ["C to 1 Ru (×3); C to 2 Ru; O to 2 Ru", 0.03], ["C to 1 Ru (×3); C to 3 Ru; O to 1 Ru", 0.09], ["C to 2 Ru; C to 1 Ru (×2); C to 3 Ru; O to 1 Ru", 0.15], ["C to 1 Ru (×2); C to 2 Ru (×2); O to 1 Ru", 0.28]], "structure_Å": "C1 0.00 0.00 2.07; H2 0.81 -0.45 2.66; H3 -0.29 0.98 2.46; C4 -1.13 -0.91 1.81; C5 -0.84 -2.34 1.70; H6 0.12 -2.63 2.17; H7 -1.64 -3.06 1.98; C8 -2.42 -0.37 1.35; O9 -2.54 0.98 1.46; Ru(s) 0.95 0.20 0.10; Ru(s) -1.30 -1.17 -0.31; Ru(s) 0.93 -2.58 0.01; Ru(s) -3.92 -1.21 0.14; Ru(s) -1.34 1.56 -0.29; Ru(s) -4.02 1.55 0.09"}, "run_times": ["a search for a fragment's poses with the learned potential PET-MAD (65 atoms): 318 s on 16 vCPUs (AMD EPYC).", "relaxations with a learned potential, and not DFT (65 atoms): 15 s on one shared H100.", "rev-vdW-DF2 relaxation of a slab, 6 runs (56 to 65 atoms): 27 to 221 s each on 16 vCPUs (AMD EPYC, Intel Xeon).", "rev-vdW-DF2 single point on a slab, with a search for lower electronic states, 4 runs (56 to 65 atoms): 19 to 500 s each on 16 vCPUs (AMD EPYC, Intel Xeon).", "r²SCAN+rVV10 single point on a slab, with a search for lower electronic states, 2 runs (56 to 65 atoms): 134 to 177 s each on 16 vCPUs (AMD EPYC).", "optB88-vdW single point on a slab, with a search for lower electronic states, 2 runs (56 to 65 atoms): 44 to 45 s each on 16 vCPUs (AMD EPYC).", "RPBE single point on a slab, with a search for lower electronic states, 2 runs (56 to 65 atoms): 41 to 65 s each on 16 vCPUs (Intel Xeon).", "rev-vdW-DF2 force constants of an adsorbate by finite differences in the DFT code, 2 runs (65 atoms): 355 to 549 s each on 16 vCPUs (AMD EPYC, Intel Xeon)."]}